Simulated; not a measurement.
{"formula": "TlNiPuF6", "space_group": "P-31c", "property": "Bader charges", "method": {"name": "r²SCAN+U (U = 2.4 eV on Ni and 1 eV on Pu), with Bader's analysis of the density", "program": "our DFT code", "known_error": "In our tests on over 100 crystals, our DFT code's and VASP's mean charges of an element differed by 0.01 e in the median, and by about 0.3 e at most, in perchlorates, where our DFT code's match a calculation with all the electrons."}, "notes": ["A Bader charge is not an oxidation state: in a salt it's usually smaller, and in an alloy it also counts how the atoms share the space.", "Our own script averages the atoms' charges, and gives any maximum of the density on a bond between two like atoms of a non-metal or metalloid to those atoms.", "The values leave out spin–orbit coupling.", "The remaining notes are on the crystal's structure and ground state.", "In our tests on five chlorides and bromides, the gap in r²SCAN with a U was up to 1.5 eV too narrow. We have tested no fluoride, whose gap may be several eV too narrow.", "With spin–orbit coupling a gap in r²SCAN+U is usually too narrow, so it needn't be nearer the real one than the gap without.", "r²SCAN+U can choose the wrong magnetic order, or give one to a crystal that really has none."], "caution": "The crystal's structure or ground state is in some doubt; see the notes after the results.", "values": {"mean_charges_e": {"Tl": 0.91, "Ni": 1.48, "Pu": 2.32, "F": -0.78}, "mean_basin_volumes_Å3": {"Tl": 32.2, "Ni": 8.9, "Pu": 20.0, "F": 16.8}}, "structure": {"cell": {"a": 5.86, "c": 11.301}, "sites": [["Tl", "2b", 0, 0, 0], ["Ni", "2c", "1/3", "2/3", 0.25], ["Pu", "2d", "2/3", "1/3", 0.25], ["F", "12i", 0.0356, 0.3919, 0.1511]], "relaxed_in": "r²SCAN+U (U = 2.4 eV on Ni and 1 eV on Pu)", "starting_structure": "a calculated one from the Alexandria database"}, "ground_state": {"method": "r²SCAN+U", "program": "our DFT code", "energy_above_hull_meV_per_atom": 141, "magnetic_order": "antiferromagnetic", "kind_of_order_is_decided_in_this_method": false}, "notes_on_the_results": {"notes": ["The basins leave out 4% of the cell, where the density is under 0.001 electrons per bohr³.", "The remaining notes are on the crystal's structure and ground state.", "The ground state's moments on plutonium are the spins alone, without the orbital moments that spin–orbit coupling brings. The real moments on plutonium, and their order, may be quite different, or they may vanish.", "The magnetic order is undecided, since the lowest states are too close to rank with confidence.", "An order of the f orbitals shifts atoms by up to 0.03 Å, which is averaged out in the structure that is given."]}, "run_times": {"this_property": ["Our DFT code, r²SCAN+U single point with Bader charges (18 atoms, 120 k-points, spin-polarised): 2.3 min on 16 vCPUs (Intel Xeon)."]}}